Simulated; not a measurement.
{"formula": "Ba5As3H", "space_group": "P6_3/mcm", "property": "electric field gradients and quadrupole couplings", "method": {"name": "r²SCAN+rVV10", "program": "dft", "known_error": "In our tests on 74 crystals, 83 quadrupole couplings of various elements lay typically 10% from the measured ones, and within 25% four times in five, though small ones can be far off."}, "notes": ["The gradients are for atoms at rest. Vzz is the tensor's principal value of largest size. A coupling is the size of eQVzz/h, for the isotope's tabulated quadrupole moment Q (Stone, IAEA, INDC(NDS)-0833, 2021). A site's number counts its element's sites in the structure's order.", "Our tests had no ²H."], "caution": "The crystal's structure or ground state is in some doubt; see the notes after the results.", "values": {"sites": {"Ba1": {"Vzz_1e21_V_per_m2": 4.58, "asymmetry": 0.0, "isotope": "137Ba", "quadrupole_coupling_size_MHz": 26.1, "highest_NQR_line_MHz": 13.1}, "Ba2": {"Vzz_1e21_V_per_m2": -10.7, "asymmetry": 0.51, "isotope": "137Ba", "quadrupole_coupling_size_MHz": 60.8, "highest_NQR_line_MHz": 31.7}, "As": {"Vzz_1e21_V_per_m2": 6.14, "asymmetry": 0.13, "Vzz_axis": "along c", "isotope": "75As", "quadrupole_coupling_size_MHz": 46.2, "highest_NQR_line_MHz": 23.1}, "H": {"Vzz_1e21_V_per_m2": 0.034, "asymmetry": 0.0, "isotope": "2H", "quadrupole_coupling_size_MHz": 0.0024, "highest_NQR_line_MHz": 0.0018}}}, "structure": {"cell": {"a": 9.435, "c": 7.482}, "sites": [["Ba", "4d", "1/3", "2/3", 0], ["Ba", "6g", 0.2504, 0, 0.25], ["As", "6g", 0.6065, 0, 0.25], ["H", "2b", 0, 0, 0]], "relaxed_in": "r²SCAN+rVV10", "starting_structure": "a guess, made by putting other elements into another crystal's structure, and relaxing or resizing it with learned potentials"}, "ground_state": {"method": "r²SCAN+rVV10", "program": "dft", "energy_above_hull_meV_per_atom": 0, "magnetic_order": "none"}, "notes_on_the_results": {"notes": ["By Löwdin's projections, As's p orbital along the axis of Vzz holds 1.31 electrons, and the two across it 1.34 each on average. These counts move charge from anions to cations, so they compare only between sites with like neighbours, and to about 0.03 electron. In our tests an imbalance of under 0.2 electron followed the gradient poorly.", "The remaining notes are on the crystal's structure and ground state.", "At its size, the gap in r²SCAN+rVV10 is typically 20 to 40% too narrow, by our tests, and can be under half the real one."]}, "run_times": {"this_property": ["r²SCAN+rVV10 single point with electric field gradients (18 atoms, 80 k-points): 42 s on 4 vCPUs (Intel Xeon).", "r²SCAN+rVV10 single point (18 atoms, 80 k-points): 89 s on 4 vCPUs (Intel Xeon).", "Together these used 8.7 vCPU-minutes."]}}